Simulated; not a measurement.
{"formula": "MgHfO3", "space_group": "Pnma", "property": "band gap", "method": {"name": "HSE06, without phonons or spin–orbit coupling, but for the values that name the coupling", "program": "dft"}, "notes": ["The change that spin–orbit coupling makes to the gap is from HSE06 made self-consistent with it."], "caution": "The crystal's structure or ground state is in some doubt; see the notes after the results.", "values": {"band_gap_eV": 6.09, "gap_type": "direct", "valence_top_at": "Γ", "conduction_bottom_at": "Γ", "least_direct_gap_eV": 6.09, "band_gap_with_spin_orbit_eV": 6.08, "least_direct_gap_with_spin_orbit_eV": 6.08}, "structure": {"cell": {"a": 5.463, "b": 7.788, "c": 5.299}, "sites": [["Mg", "4c", 0.0385, 0.25, 0.4973], ["Hf", "4a", 0, 0, 0], ["O", "4c", 0.4188, 0.25, 0.3683], ["O", "8d", 0.1745, 0.5705, 0.3308]], "relaxed_in": "r²SCAN", "starting_structure": "a guess, made by putting other elements into another crystal's structure, and relaxing or resizing it with learned potentials"}, "ground_state": {"method": "r²SCAN", "program": "dft", "energy_above_hull_meV_per_atom": 108, "band_gap_eV": 5.18, "band_gap_with_spin_orbit_eV": 5.14, "magnetic_order": "none"}, "notes_on_the_results": {"notes": ["The remaining notes are on the crystal's structure and ground state.", "Another structure of this formula, one from Alexandria in space group R3c, lies 76 meV per atom below the crystal."], "on_the_method": {"known_error": "In our tests on 19 crystals other than halides to which it gave over 6 eV, HSE06 missed the measured gap, mostly an edge of absorption, by 0.65 eV on average, and was usually too narrow."}}, "run_times": {"this_property": ["HSE06 single point with band energies (20 atoms, 24 k-points, bands at 6 k-points): 20 s on 16 vCPUs (AMD EPYC).", "HSE06 single point (20 atoms, 24 k-points): 17 s on 16 vCPUs (AMD EPYC).", "HSE06+SOC single point (20 atoms, 24 k-points): 1.8 min on 16 vCPUs (AMD EPYC).", "Together these used 39 vCPU-minutes."]}}